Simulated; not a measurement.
{"material": "amorphous Si₈₁P₁₉ oxide", "family": "silicate glasses and oxynitrides", "design": {"base": "Si", "second": "P", "second_percent": 19, "third": null, "third_percent": 0, "fourth": null, "fourth_percent": 0, "nitrogen": 0}, "nominal_atomic_percent": {"O": 67.69, "P": 6.14, "Si": 26.17}, "method": "One cell of this glass, which learned potentials quenched from the melt and DFT then relaxed. One cell's values scatter about the glass's. Springs kept the hot anions from pairing. So fast a quench leaves more disorder than a real glass has, and the composition may really crystallise or unmix. VASP then calculated the cells in r²SCAN+rVV10 at one k-point, without spin. A cell counts as relaxed if no force is over 0.15 eV/Å. A learned potential proposes how the ions follow a strain or a field, and directions in which it slides are pinned. That can leave one cell's modulus a fifth too high. The moduli are Voigt's averages, an upper bound. Neighbours are counted within 1.32 times the cation's usual distance to its three nearest anions, and their means are over the cations. The mean bond length averages each kind of bond's median. The formation energy is from the elements' crystals and molecules, whose runs had their own cutoff and k-meshes, with no correction. The electrons' responses are plain r²SCAN's. The spectrum is of independent electrons on a finer mesh, with the empty bands raised by HSE06's shift. Tauc's line is fitted where α is 30,000 to 200,000 per cm, and no gap is given where it ends well below the cells' lowest transitions. The index is at 633 nm, from ε∞ in a finite field, with that spectrum's dispersion.", "check_against_measurements": {"summary": "Against measurements on dense films and bulk glasses of oxides and oxynitrides, this method's mean error, and its root-mean-square error in a change, were: density 1% low and 5% (45 cases); Young's modulus 18% low and 21% (29 cases); index 1% high and 3% (34 cases); dielectric constant κ 3% low and 37% (76 cases); Tauc gap 13% low and 23% (31 cases, and 1 with no value). Over amorphous materials of all sorts, they were 1% high and 2% for 50 bond lengths, and 1% high and 13% for 53 coordination numbers. No formation energy or thermal conductivity was compared.", "properties": {"density": {"bar": "met", "least_change_taken_as_resolved": "12%"}, "Young's modulus": {"bar": "missed, with an error in a change of 21% (23% among films), against a bar of 11% and 64% for predicting no change", "least_change_taken_as_resolved": "26%"}, "refractive index": {"bar": "missed, with an error in a change of 4.1% among films, against a bar of 3.5% and 19% for predicting no change", "least_change_taken_as_resolved": "7%"}, "dielectric constant κ": {"bar": "missed, with an error in a change of 37% (45% among films), against a bar of 15% and 90% for predicting no change", "least_change_taken_as_resolved": "57%"}, "Tauc gap": {"bar": "missed, with an error in a change of 23%, against a bar of 9% and 39% for predicting no change", "least_change_taken_as_resolved": "26%"}, "mean bond length": {"bar": "missed, with an error in a change of 2.7% among films, against a bar of 2% and 22% for predicting no change", "least_change_taken_as_resolved": "4%"}, "mean coordination number": {"bar": "missed, with an error in a change of 13% (15% among films), against a bar of 10% and 69% for predicting no change", "least_change_taken_as_resolved": "17%"}}}, "atoms_in_the_cell": {"O": 67, "P": 6, "Si": 26}, "density_g_per_cm3": 2.234, "youngs_modulus_gpa": 50.732, "mean_coordination": 4.062, "mean_bond_length_angstrom": 1.613, "formation_energy_ev_per_atom": -2.778, "static_dielectric_constant": 3.893, "refractive_index": 1.466, "tauc_gap_ev": 7.842, "bulk_modulus_gpa": 29.787, "shear_modulus_gpa": 20.858, "electronic_dielectric_constant": 2.126, "hse06_gap_between_levels_at_gamma_ev": 6.407, "failures": [], "structure_from_the_learned_potential": {"cubic_cell_side_angstrom": 11.403, "positions_angstrom": {"O": [[3.555, 4.721, 10.908], [7.733, 4.898, 7.581], [7.08, 10.556, 0.307], [7.647, 11.041, 4.573], [5.22, 0.094, 7.744], [0.87, 5.663, 1.452], [6.576, 2.045, 4.995], [2.928, 9.465, 5.687], [8.914, 4.001, 0.674], [5.367, 6.648, 0.21], [2.132, 7.389, 7.08], [1.539, 1.791, 7.845], [3.494, 9.394, 8.129], [0.878, 9.712, 7.317], [1.18, 5.675, 9.09], [4.221, 6.68, 9.292], [2.943, 4.455, 2.423], [0.053, 2.91, 5.976], [1.172, 8.247, 1.645], [7.724, 5.83, 10.625], [2.457, 1.963, 3.003], [6.893, 9.153, 2.96], [1.152, 5.102, 6.323], [5.078, 9.885, 4.579], [2.416, 3.097, 5.283], [1.811, 2.469, 10.399], [3.207, 8.777, 3.331], [6.684, 2.696, 0.699], [3.632, 5.008, 7.458], [4.933, 2.918, 3.062], [10.235, 5.098, 9.979], [9.051, 2.011, 4.803], [7.927, 3.197, 2.856], [6.886, 5.086, 1.577], [7.79, 0.65, 6.885], [1.427, 0.755, 5.404], [3.731, 2.515, 0.762], [1.996, 6.599, 3.597], [9.694, 9.722, 8.129], [0.75, 4.427, 3.994], [2.922, 11.119, 3.807], [11.041, 6.832, 7.786], [10.123, 7.047, 4.831], [7.605, 6.296, 5.492], [6.43, 2.476, 7.977], [10.802, 0.424, 6.971], [8.218, 6.678, 3.146], [9.281, 4.514, 4.445], [4.168, 1.375, 5.053], [5.744, 0.404, 3.065], [10.168, 9.632, 5.584], [7.685, 7.703, 1.01], [0.596, 8.785, 4.087], [7.547, 9.249, 9.57], [9.488, 8.882, 3.039], [10.454, 2.809, 2.884], [0.28, 7.263, 10.778], [9.626, 7.551, 9.669], [2.986, 0.149, 9.292], [8.021, 7.678, 7.605], [5.264, 10.169, 9.957], [7.179, 0.307, 9.429], [2.818, 7.089, 0.144], [5.682, 6.522, 7.303], [3.914, 2.538, 9.359], [5.654, 4.708, 9.025], [8.1, 3.489, 9.662]], "P": [[1.142, 3.892, 5.401], [9.293, 3.119, 3.691], [3.547, 9.874, 4.36], [6.808, 10.428, 10.29], [4.702, 5.668, 8.196], [7.533, 3.662, 1.372]], "Si": [[8.841, 6.098, 4.499], [8.836, 4.634, 10.545], [2.302, 8.974, 7.125], [8.104, 8.167, 2.504], [6.398, 10.472, 3.706], [6.63, 0.886, 8.005], [8.789, 8.524, 8.762], [3.512, 2.955, 2.282], [3.287, 3.159, 10.76], [4.242, 10.672, 8.776], [1.141, 6.19, 7.576], [6.982, 3.851, 8.571], [2.637, 1.349, 4.498], [2.504, 1.691, 9.126], [3.99, 6.261, 10.863], [1.705, 8.112, 3.144], [10.742, 10.182, 7.005], [7.3, 6.367, 7.055], [7.812, 1.073, 5.331], [1.61, 5.235, 2.829], [5.36, 1.701, 4.011], [10.413, 8.597, 4.369], [6.918, 6.361, 0.509], [1.257, 7.019, 0.572], [10.974, 6.504, 9.48], [0.59, 1.441, 6.594]]}}, "structure_relaxed_by_dft": {"cubic_cell_side_angstrom": 11.39, "positions_angstrom": {"O": [[3.539, 4.724, 10.895], [7.716, 4.896, 7.57], [7.057, 10.544, 0.321], [7.641, 11.027, 4.574], [5.215, 0.078, 7.733], [0.852, 5.663, 1.452], [6.583, 2.049, 4.999], [2.94, 9.484, 5.69], [8.905, 3.989, 0.67], [5.361, 6.64, 0.202], [2.126, 7.386, 7.041], [1.53, 1.787, 7.839], [3.478, 9.374, 8.132], [0.871, 9.709, 7.304], [1.194, 5.676, 9.076], [4.212, 6.675, 9.274], [2.937, 4.455, 2.407], [0.053, 2.911, 5.96], [1.16, 8.242, 1.649], [7.714, 5.807, 10.605], [2.461, 1.966, 2.998], [6.898, 9.14, 2.952], [1.154, 5.091, 6.309], [5.075, 9.873, 4.56], [2.421, 3.097, 5.282], [1.804, 2.465, 10.404], [3.204, 8.763, 3.34], [6.681, 2.677, 0.715], [3.602, 5.009, 7.453], [4.931, 2.932, 3.077], [10.228, 5.077, 9.953], [9.052, 2.008, 4.792], [7.933, 3.2, 2.854], [6.881, 5.073, 1.571], [7.794, 0.646, 6.888], [1.43, 0.757, 5.4], [3.75, 2.519, 0.758], [1.986, 6.59, 3.594], [9.678, 9.712, 8.13], [0.749, 4.417, 3.99], [2.93, 11.108, 3.797], [11.026, 6.815, 7.766], [10.124, 7.034, 4.824], [7.6, 6.296, 5.479], [6.412, 2.466, 7.962], [10.774, 0.43, 6.955], [8.225, 6.66, 3.13], [9.278, 4.502, 4.447], [4.17, 1.371, 5.059], [5.748, 0.417, 3.063], [10.141, 9.622, 5.582], [7.689, 7.686, 0.999], [0.607, 8.783, 4.104], [7.536, 9.24, 9.579], [9.493, 8.867, 3.031], [10.456, 2.813, 2.88], [0.27, 7.256, 10.761], [9.604, 7.526, 9.651], [2.987, 0.154, 9.286], [7.982, 7.679, 7.606], [5.257, 10.147, 9.952], [7.161, 0.3, 9.429], [2.808, 7.093, 0.145], [5.657, 6.5, 7.279], [3.902, 2.546, 9.342], [5.633, 4.701, 9.004], [8.084, 3.472, 9.643]], "P": [[1.147, 3.887, 5.393], [9.296, 3.115, 3.686], [3.548, 9.866, 4.355], [6.793, 10.413, 10.293], [4.682, 5.66, 8.18], [7.529, 3.65, 1.374]], "Si": [[8.84, 6.087, 4.491], [8.831, 4.612, 10.525], [2.296, 8.971, 7.109], [8.106, 8.153, 2.495], [6.398, 10.462, 3.692], [6.622, 0.876, 7.999], [8.768, 8.516, 8.76], [3.52, 2.957, 2.278], [3.282, 3.16, 10.75], [4.235, 10.649, 8.772], [1.149, 6.182, 7.556], [6.964, 3.842, 8.553], [2.641, 1.343, 4.491], [2.491, 1.69, 9.123], [3.978, 6.263, 10.849], [1.702, 8.107, 3.146], [10.718, 10.174, 7.0], [7.279, 6.366, 7.039], [7.816, 1.069, 5.33], [1.603, 5.226, 2.823], [5.363, 1.709, 4.017], [10.407, 8.59, 4.37], [6.911, 6.349, 0.502], [1.245, 7.018, 0.573], [10.963, 6.491, 9.46], [0.58, 1.442, 6.586]]}}, "run_times": ["melt and quench on the learned potential PET-MAD-S 1.6, 6 runs (99 atoms): 4,396 to 11,660 s each on 4 vCPUs (AMD EPYC, Intel Xeon).", "r²SCAN+rVV10 relaxation in VASP, 6 runs (99 atoms): 253 to 893 s each on 16 vCPUs (AMD EPYC, Intel Xeon).", "r²SCAN response to a field in VASP, 4 runs (99 atoms): 623 to 1,872 s each on 16 vCPUs (AMD EPYC, Intel Xeon).", "r²SCAN response to a field in VASP (again, by damped steps, as the Born charges had missed their sum rule), 4 runs (99 atoms): 1,149 to 2,749 s each on 16 vCPUs (AMD EPYC, Intel Xeon).", "r²SCAN+rVV10 force constants in VASP, 4 runs (99 atoms): 405 to 926 s each on 16 vCPUs (AMD EPYC, Intel Xeon).", "r²SCAN+rVV10 elastic constants in VASP, 6 runs (99 atoms): 726 to 920 s each on 16 vCPUs (AMD EPYC, Intel Xeon).", "HSE06 levels in VASP, 4 runs (99 atoms): 120 to 220 s each on 16 vCPUs (AMD EPYC, Intel Xeon).", "r²SCAN optical spectrum in VASP, 4 runs (99 atoms): 397 to 536 s each on 16 vCPUs (AMD EPYC, Intel Xeon)."]}